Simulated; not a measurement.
{"formula": "Cd2RhF8", "space_group": "C2/m", "property": "effective masses", "method": {"name": "r²SCAN without spin–orbit coupling or phonons, as the bare bands' conductivity masses, averaged over each edge's carriers at 300 K", "program": "The DFT code and BoltzTraP2 26.3.1"}, "notes": ["A carrier's mass is the harmonic mean over directions.", "The distance to the next band is the least at one k-point, among the states within 0.1 eV of the edge.", "The masses are averaged over magnetic domains.", "A density-of-states mass is that of one band with both spins which would hold as many carriers.", "The moments are held in their order, which a real crystal may have lost at 300 K. Another order, even of nearly the same energy, can halve or double a heavy mass.", "Values are capped at 50 mₑ. A heavier mass is only rough, and the interpolation's noise can make it far too light.", "Coordinates of k are in the reciprocal axes of the conventional cell.", "The remaining notes are on the crystal's structure and ground state.", "r²SCAN can choose the wrong magnetic order, or give one to a crystal that really has none."], "caution": "Some of these results are doubtful; see the notes after them.", "structure": {"cell": {"a": 9.403, "b": 7.197, "c": 4.488, "beta": 109.19}, "sites": [["Cd", "4i", 0.3441, 0, 0.6417], ["Rh", "2a", 0, 0, 0], ["F", "4i", 0.1226, 0, 0.7444], ["F", "4i", 0.4077, 0, 0.1929], ["F", "8j", 0.1372, 0.1819, 0.2601]], "relaxed_in": "r²SCAN", "starting_structure": "a calculated one from the Alexandria database"}, "values": {"electron_mass_mₑ": 11, "electron_masses_by_direction_mₑ": {"at 9° from c": 8.6, "at 9° from the normal to the bc plane": 11, "along b": 17}, "electron_density_of_states_mass_mₑ": 7.3, "effective_density_of_conduction_states_at_300_K_per_cm3": 5e+20, "conduction_bottom_at": "zone-boundary point k = (0.5, 0.5, −0.5)", "distance_to_the_next_conduction_band_of_its_spin_eV": 2.03, "distance_to_the_conduction_bottom_of_the_other_spin_eV": 1.74, "hole_mass_mₑ": 30, "hole_masses_by_direction_mₑ": {"at 11° from c": 17, "at 11° from the normal to the bc plane": 40, "along b": "over 50"}, "hole_density_of_states_mass_mₑ": 16, "effective_density_of_valence_states_at_300_K_per_cm3": 1.7e+21, "valence_top_at": "near k = (0.45, 0.36, −0.12)", "distance_to_the_next_valence_band_of_its_spin_eV": 0.26, "distance_to_the_valence_top_of_the_other_spin_eV": 0.28}, "ground_state": {"method": "r²SCAN", "program": "dft", "energy_above_hull_meV_per_atom": 9, "magnetic_order": "ferromagnetic", "kind_of_order_is_decided_in_this_method": false}, "notes_on_the_results": {"notes": ["Holes, whose edge lies at a point near k = (0.45, 0.36, −0.12): 16.6 mₑ at 11° from c, 40.2 at 11° from the normal to the bc plane and 62 along b, with a harmonic mean of 29.6. Their density-of-states mass, that of one band with both spins which would hold as many carriers as all their valleys do, is 16.3 mₑ. At the edge's own wavevector, the next band of its spin lies 0.39 eV lower. Among the states within 0.1 eV of the edge, that vertical distance falls to about 0.26 eV. The other spin's edge lies about 0.28 eV lower.", "The gap of these bands, 0.48 eV, is well under HSE06's, 2.27, so their edges may be other states than the real ones, or have other shapes.", "The remaining notes are on the crystal's structure and ground state.", "The magnetic order is undecided, since the lowest states are too close to rank with confidence.", "A distortion to a lower symmetry strains the crystal by up to 1.2% and shifts atoms by up to 0.06 Å, which is averaged out in the structure that is given.", "Without a U, the gap in r²SCAN of a compound with moments on an open d shell can be several times too narrow.", "The ground state leaves out spin–orbit coupling, which is strong on Rh, and can change or remove the moments, and with them the order and any gap."], "on_the_method": {"known_error": "We have no test on magnets or on bands as narrow as its electrons' and holes', whose masses depend strongly on the functional, and whose real carriers often hop as small polarons."}}, "run_times": {"this_property": ["r²SCAN single point with band energies, 5 runs (11 atoms, 294 k-points, spin-polarised): from 12 s (bands at 136 k-points) to 1.8 min (bands at 320 k-points) on 16 vCPUs, summing to 3.7 min.", "BoltzTraP2, band interpolation and Boltzmann transport (11 atoms, 4 bands, 286 irreducible k-points): 5 s on 4 vCPUs (AMD EPYC).", "Together these used 60 vCPU-minutes."]}}